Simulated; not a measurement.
{"formula": "Ca8NiAg2", "space_group": "C2/m", "property": "optical response and colour of a metal", "method": {"name": "r²SCAN", "program": "dft", "known_error": "In our tests on 21 metals, its reflectance near 633 nm missed the measured one by 4 percentage points in the median, but by 19 to 28 in copper, TiN and AuAl₂, and in an earlier test by 38 in VN."}, "notes": ["The spectrum is that of independent particles, without local fields or spin–orbit coupling. The free electrons' damping isn't calculated, but taken as 0.1 eV. The transitions between bands are smeared by 0.1 eV, and their lifetimes, which would smooth peaks and dips, are left out.", "A reflectance is a flat surface's at normal incidence, and the colour is that of its mirror reflection in daylight. They and ε are means over polarisations. The film is free-standing and has that mean ε, and the sunlight is AM1.5G. The sphere is far smaller than the wavelength, and a value for a range is a mean over photon energy.", "The lowest plasmon is taken as the first energy at which ε₁ rises through zero with an ε₂ under 2, or under 5 if that zero is sharp. The strongest peak of energy loss can lie far higher."], "structure": {"cell": {"a": 22.569, "b": 4.177, "c": 7.844, "beta": 92.38}, "sites": [["Ca", "4i", 0.104, 0, 0.5224], ["Ca", "4i", 0.1225, 0, 0.0169], ["Ca", "4i", 0.2651, 0, 0.2912], ["Ca", "4i", 0.4939, 0, 0.7705], ["Ni", "2a", 0, 0, 0], ["Ag", "4i", 0.3367, 0, 0.695]], "relaxed_in": "r²SCAN", "starting_structure": "a calculated one from the Alexandria database"}, "values": {"unscreened_plasma_energy_of_free_electrons_eV": 3.16, "least_unscreened_plasma_energy_over_polarisations_eV": 2.83, "polarisation_of_plasmon_and_onset": "in the direction in which the crystal conducts best", "lowest_plasmon_eV": 4.58, "interband_onset_eV": null, "width_of_clear_window_above_plasmon_eV": 0.0, "reflectance_percent": {"450 nm": 62, "550 nm": 71, "633 nm": 71, "650 nm": 71}, "permittivity_at_633_nm": {"ε1": -9.7, "ε2": 7.6}, "interband_ε2": {"0.5 eV": 72, "0.75 eV": 44, "1 eV": 24, "1.25 eV": 17, "1.5 eV": 13, "2 eV": 7.0, "3 eV": 2.6, "5 eV": 2.2}, "plasmonic_quality_−ε1/ε2_at_633_nm": 1.3, "colour_CIELAB": {"L*": 87, "a*": -2, "b*": 7, "C*": 7}, "sunlight_absorbed_by_an_opaque_piece_percent": 29, "daylight_through_a_10_nm_film_percent": 52, "width_of_hyperbolic_range_eV": 0.0, "absorption_of_a_small_sphere_in_water_um2_per_um3": {"400 to 700 nm": 58, "700 to 1350 nm": 6.1}, "mean_interband_ε2_from_800_to_2500_nm": 31}, "ground_state": {"method": "r²SCAN", "program": "dft", "energy_above_hull_meV_per_atom": 61, "magnetic_order": "none"}, "notes_on_the_results": {"notes": ["The free electrons' plasma energy is 3.16 eV (3.6 at 13° from c, 3.1 along b and 2.8 at 16° from a). The plasmon is given for light polarised in the direction in which the crystal conducts best. With the transitions between bands, the lowest plasmon lies at 4.58 eV, where that polarisation's ε₁ rises through zero and ε₂, with the free electrons' part, is 1.8.", "Up to 8 eV, the mean ε₂ of the transitions between bands has a local peak of 2.9 at 5.8 eV. For light polarised in the direction in which the crystal conducts best, the ε₂ of the transitions between bands is already over 1 at 0.3 eV, the lowest energy that is looked at, so no onset is given. It is over 1 at the plasmon, so no clear window, in which it would stay under 1, opens there.", "Between 0.5 and 5 eV, a small sphere of it in water absorbs with its most prominent peak at 3.04 eV, where its cross-section for each volume is 115 μm² per μm³ and ε is −3.0 + 2.6i for the polarisation that absorbs most. The sphere's plasmon needs ε₁ near −3.5 and a small ε₂.", "From 4.29 eV to 4.74 eV, ε₁ is negative for one polarisation and positive for another, and that is the widest of several such stretches. But to count as hyperbolic it has to be larger in size than ε₂ in both, and no such range is 0.05 eV wide. Within that stretch it comes nearest at 4.48 eV, where ε is −0.57 + 1.7i at 37° from a and 0.27 + 2.2i along b."]}, "run_times": {"this_property": ["r²SCAN single point with independent-particle optics (11 atoms, 225 k-points, 213 bands, k·p interpolation between the k-points): 83 s on 16 vCPUs (AMD EPYC)."]}}